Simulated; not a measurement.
{"formula": "Li2TlAlTe4", "space_group": "I-4", "property": "refractive index and optical absorption", "method": {"name": "r²SCAN+rVV10 by independent particles, moved to HSE06's gap, without excitons, local fields, phonons or spin–orbit coupling", "program": "dft", "known_error": "In our tests on 54 crystals with direct gaps over 1.2 eV, it missed the refractive index measured below the gap by 3% on average, while Abbe numbers were about a quarter too high, and absorption near the edge was often only half the measured."}, "notes": ["The onsets share the error of HSE06's gap. In our tests on 56 compounds of Tl, Pb or Bi, HSE06 without spin–orbit coupling missed the measured gap by 0.5 eV on average, and was usually too wide.", "The remaining notes are on the crystal's structure and ground state.", "The gap in r²SCAN+rVV10 is typically 20 to 30% too narrow, by our tests.", "With spin–orbit coupling a gap in r²SCAN+rVV10 is usually too narrow, so it needn't be nearer the real one than the gap without."], "caution": "Some of these results are doubtful; see the notes after them.", "values": {"refractive_index_at_long_wavelengths": 2.71, "electronic_permittivity": 7.34, "refractive_index_at_589_nm": 3.67, "refractive_index_at_589_nm_by_polarisation": {"across c": 3.6, "along c": 3.81}, "birefringence_at_long_wavelengths": 0.02, "birefringence_at_589_nm": 0.218, "abbe_number": null, "onset_of_direct_absorption_at_1_per_μm_eV": 2.0, "onset_above_band_gap_eV": 0.32, "onset_of_direct_absorption_at_10_per_μm_eV": 2.19, "direct_absorption_at_589_nm_per_μm": 4.7, "efficiency_of_an_ideal_solar_cell_0.5_μm_thick_by_direct_absorption_percent": 18.5}, "structure": {"cell": {"a": 6.405, "c": 12.332}, "sites": [["Li", "2a", 0, 0, 0], ["Li", "2c", 0, 0.5, 0.25], ["Tl", "2b", 0, 0, 0.5], ["Al", "2d", 0, 0.5, 0.75], ["Te", "8g", 0.2316, 0.2496, 0.8671]], "relaxed_in": "r²SCAN+rVV10", "starting_structure": "a calculated one from the Open Quantum Materials Database"}, "ground_state": {"method": "r²SCAN+rVV10", "program": "dft", "energy_above_hull_meV_per_atom": 44, "magnetic_order": "none"}, "notes_on_the_results": {"notes": ["Every transition is moved up by 0.41 eV, which makes the least direct gap 1.97 eV, as in HSE06. The band gap in HSE06 is 1.68 eV, and without phonons nothing is absorbed between the two.", "The transition across r²SCAN+rVV10's least direct gap, at Γ, is allowed: its Kane energy 2|p|²/m is 5.30 eV, as a mean over polarisations (5.6 across c and 4.6 along c). That is summed over the 3 transitions within about 0.03 eV of the lowest.", "The polarisations' onsets lie close together: their spread, from where one reaches 1 per μm to where all do, is 0.02 eV.", "Up to 9 eV, the mean ε₂, smoothed by 0.1 eV, has peaks of 9.4 at 2.5 eV, 6.5 at 3.4 eV and 10 at 5.7 eV.", "Light of 589 nm lies above the direct gap, so the index there is the real part of a complex one, which we haven't tested and which can change fast with the wavelength. The mean index doesn't rise from 656 nm to 486, where it is 3.25 and 2.99, so it has no Abbe number.", "Sunlight (AM1.5G) offers 23.0 mA/cm² above the band gap of 1.68 eV, of which a film 500 nm thick on a mirror, with no reflection at its front, absorbs 14.7 by direct transitions. With only the radiative loss of a perfect absorber with that gap, a film's efficiency would be 18.5%.", "Spin–orbit coupling, which is left out, narrows the least direct gap by 0.29 eV, and may move the onsets by as much. The absorption at 589 nm could then be much stronger."]}, "run_times": {"this_property": ["HSE06 single point with band energies (8 atoms, 75 k-points, bands at 6 k-points): 32 s on 16 vCPUs (Intel Xeon).", "r²SCAN+rVV10 single point with independent-particle optics (8 atoms, 75 k-points, 88 bands, k·p interpolation between the k-points): 49 s on 4 vCPUs (Intel Xeon).", "r²SCAN+rVV10 single point with independent-particle optics (8 atoms, 75 k-points, 1 k-point for the optics, 16 empty bands): 42 s on 4 vCPUs (Intel Xeon).", "Together these used 15 vCPU-minutes."]}}